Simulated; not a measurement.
{"formula": "La4GeSbS2", "space_group": "P2/m", "property": "orbital make-up of the electronic states", "method": {"name": "r²SCAN+rVV10, with Löwdin's projections of the states", "program": "our DFT code", "known_error": "In our tests on 61 crystals, our DFT code and VASP agreed within 0.05 eV on a centre and 1 point on a share nine times in ten, but another choice of orbitals often changes a share by 10 to 60% of itself, and typically moves a centre by 0.1 eV, or by 0.3 for an early metal's d and 0.7 for a metal's p."}, "notes": ["Our DFT code projects the states on free atoms' orbitals, made orthogonal by Löwdin's method, and our own script averages over energy, so counts and shares are approximate.", "A shell's centre is the mean energy of the middle 80% of its filled states, over all its element's atoms, and its marks are the means around their 10% and 90% points. Its count includes its share of the bonds, so a formally empty shell has one too.", "Energies are from the Fermi level, and states are counted down to −12 eV, or −17 for La 5d, Ge 4s, Ge 4p, Sb 5s, Sb 5p and S 3p. A shell may have gaps between its marks, so its centre is a mean and needn't be a level. Weight in a distant band can pull a mark far out, and the centre too.", "Densities of states are of both spins, and are converged to about 5%, except beside narrow peaks and in dips. Those at the Fermi level are averaged over about 0.1 eV, so beside a steep edge they take in its tail.", "The rest of the states lies in shells that aren't named, such as most elements' outer s, or in no orbital, as between the atoms. Most metals' empty p shells aren't projected on, so their neighbours' counts and shares take in part of that weight.", "The d shell of La is wide enough to take in part of the neighbours' states, so its weight in the filled states and at the Fermi level can be too high.", "The f shell of La is empty in the free atom, so its count is mixed in from other states, and its weight in the filled states and at the Fermi level depends much on the projection.", "These states are calculated without spin–orbit coupling, which would split Sb 5p."], "structure": {"cell": {"a": 7.451, "b": 4.368, "c": 7.599, "beta": 109.75}, "sites": [["La", "2m", 0.2604, 0, 0.7632], ["La", "2n", 0.2548, 0.5, 0.2432], ["Ge", "1a", 0, 0, 0], ["Sb", "1f", 0, 0.5, 0.5], ["S", "1e", 0.5, 0.5, 0], ["S", "1g", 0.5, 0, 0.5]], "relaxed_in": "r²SCAN+rVV10", "starting_structure": "a calculated one from the Alexandria database"}, "values": {"filled_shells": {"La 5d": {"electrons_per_atom": 2.0, "centre_eV": null, "lower_mark_eV": null, "upper_mark_eV": -0.7}, "La 4f": {"electrons_per_atom": 0.2, "centre_eV": -1.98, "lower_mark_eV": -4.7, "upper_mark_eV": -0.4}, "Ge 4s": {"electrons_per_atom": 1.4, "centre_eV": -7.51, "lower_mark_eV": -7.6, "upper_mark_eV": -7.0}, "Ge 4p": {"electrons_per_atom": 3.0, "centre_eV": -1.21, "lower_mark_eV": -1.9, "upper_mark_eV": -0.8}, "Sb 5s": {"electrons_per_atom": 1.4, "centre_eV": -9.04, "lower_mark_eV": -9.1, "upper_mark_eV": -8.6}, "Sb 5p": {"electrons_per_atom": 3.6, "centre_eV": -2.19, "lower_mark_eV": -2.9, "upper_mark_eV": -1.5}, "S 3p": {"electrons_per_atom": 4.6, "centre_eV": -4.22, "lower_mark_eV": -4.7, "upper_mark_eV": -3.4}}, "states_at_the_fermi_level_per_eV_per_atom": 0.3, "mean_states_per_eV_per_atom_in_ranges_from_the_fermi_level": {"−1.5 to 0 eV": 0.56, "−0.3 to 0 eV": 0.24, "0 to 0.3 eV": 0.39, "0 to 1.5 eV": 0.65}, "shares_at_the_fermi_level_percent": {"La 5d": 70, "La 4f": 11, "Ge 4p": 6, "S 3p": 4, "Sb 5p": 4, "the rest": 4}, "states_at_the_fermi_level_per_eV_per_atom_of_its_element": {"La 5d": 0.42, "La 4f": 0.067, "Ge 4s": 0.001, "Ge 4p": 0.15, "Sb 5s": 0.001, "Sb 5p": 0.087, "S 3p": 0.045}}, "ground_state": {"method": "r²SCAN+rVV10", "program": "our DFT code", "energy_above_hull_meV_per_atom": 51, "magnetic_order": "none"}, "notes_on_the_results": {"notes": ["Part of La 5d lies far down, among the s bands, which pull its lower mark down to −7.9 eV, and can pull its centre too, which comes out at −2.70 eV, so neither is given as a value.", "Within 1.5 eV of the Fermi level the density of states, per eV and atom and averaged over about 0.1 eV, is highest (1.32) at −1.30 eV. It stays above half of that from −1.48 to −0.88 eV. Within 1.5 eV of the Fermi level it is lowest (0.13) at −0.55 eV."]}, "run_times": {"this_property": ["Our DFT code, r²SCAN+rVV10 single point with density of states (8 atoms, 200 k-points, 1,350-point k-mesh for the density of states): 32 s on 16 vCPUs (AMD EPYC)."]}}